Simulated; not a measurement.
{"property": "core-level binding energies and their shifts (XPS)", "surface": "bare monoclinic HfO₂(-111)", "species": "thiophene (thiophene), adsorbed whole. Its S is bonded to 1 Hf of the surface.", "structure_from": "r²SCAN+rVV10 in our DFT code relaxed it, after a search with a learned potential. It's the lowest structure found in which the adsorbate stays whole, and its reactions, which may lead lower, weren't searched for. In that functional it lies at -1.07 eV from the clean slab and the free adsorbate.", "series": ["Core levels after adsorption of aromatic rings on bare monoclinic HfO₂(-111), changing the ring", "Core levels after adsorption of thiophene on bare oxides, changing the oxide", "Core levels after adsorption of thiophene on monoclinic HfO₂(-111), changing how the surface is ended"], "slab": "The slab was cut from the bulk crystal, with 3 trilayers, of which the lowest is held. Its back is bare and relaxed. Here its cell has 72 O, 36 Hf, 4 C, S and 4 H in all, on 1.31 nm², which makes 0.76 of the added species per nm².", "definition": "A binding energy is the energy that takes one electron out of that atom's core shell, with the other electrons relaxed and the nuclei held, as in the main line of an X-ray photoelectron spectrum (XPS). It counts from the clean face's vacuum level, with the substrate's own lines held where they are on the clean face, as spectra are aligned in practice. A measured spectrum counts from the sample's Fermi level, and so lies several eV lower, so it's the distances between the lines here, the substrate's included, that compare with one. A shift is this line less the other, so that a positive one is a higher binding energy. Its initial-state part is the change in the depth of the shell's Kohn–Sham level without a hole, and its final-state part is the rest, which is negative where the hole is better screened. Satellites, multiplets and vibrations are left out.", "method": "Plane-wave PAW DFT in VASP 6.6.1, in r²SCAN, HSE06 and PBEsol, all on that one structure, with a cutoff of 450 eV, real-space projectors, Gaussian smearing of 0.05 eV, the Γ point, and the Coulomb kernel cut off across the vacuum. The PAW files are O, Hf_sv_GW, C, S_GW and H. Each energy is the difference of two self-consistent total energies, with and without the hole (ΔSCF). The hole is spherical and has no spin, and the rest of the core is frozen. The runs have no spin. The electron leaves the slab. Our own classical correction turns the thin slab, with a hole in every cell, into a thick solid with one hole. It treats the hole as a charge in a layered dielectric (after Komsa and Pasquarello, Phys. Rev. Lett. 110, 095505, 2013), whose permittivity is the slab's own answer to a field in r²SCAN. With a hole the bands' fillings are held, with few or no empty bands, so VASP's warnings of too few bands and of their order are expected. The energy is minimised until a step gains under 3 meV, or for at most 16 steps (twice, if those still gain over 30), in PBEsol from the ground state's orbitals, and then in each other functional from the last one's. That aims at the state which grows out of the ground state, though where the hole pulls an empty level down, electrons can drift into it. Charges are Bader's, from critic2, and count the hole's own. They're only a rough guide to a shift, since a hole makes its atom's basin swell, and the border between two atoms of one element moves easily. So a species' gain of Bader electrons overstates what the hole draws from the slab, most of all where its atom is bonded to the surface. A bond here is a distance within about 0.4 Å of the sum of two covalent radii.", "scale": "The calculation gives only differences, so each functional is made to match one measured line of each element, which no shift depends on: S 2p3/2 at 170.2 eV in H2S gas (as given by Jolly, 1980); C 1s at 290.84 eV in CH4 gas (as given by Wang and Chong, 2025); Hf 4f7/2 at 14.2 eV from the Fermi level in hafnium (as given by the X-Ray Data Booklet), with HSE06 made to match r²SCAN on HfCl4 gas instead; O 1s at 539.9 eV in H2O gas (as given by Ozaki et al., 2016). ", "known_errors": "Our lab check was on OH, water and small molecules on oxides, half of them on TiO₂. r²SCAN missed 14 measured shifts between two lines of one element in one sample by 0.30 eV on average, or 11% of their mean size (HSE06 by 0.31 eV and PBEsol by 0.29 eV), and by 1.1 at most, and had the right sign in 14 of the 14 of 0.2 eV or more. It missed 4 distances between lines of unlike elements by 0.34 eV on average, or 0.16% (HSE06 by 0.26 eV and PBEsol by 0.53 eV), and by 0.5 at most. That met our own marks. It had no case like this one, with such a species on this sort of substrate, so these values' errors may be larger. A transition metal's own line in a compound is less sure: r²SCAN missed 6 measured shifts of Ti, Cr, Fe and Co between gases by 0.45 eV on average, or 18% (HSE06 by 0.30 eV). The scale of Hf is set in a metallic crystal, and carries over to other materials less well. On such scales r²SCAN's binding energies of gases were off from measurements by -0.1 to +0.1 eV for Sn, -1.2 to -0.3 eV for Ti, -1.1 to -0.3 eV for Cr, +0.3 to +0.4 eV for Fe and +0.2 to +0.9 eV for Co (at most 0.3%), and no other element was tested. A distance between such a line and another element's has that error too, and shifts between like compounds should be surer. On the molecules by which we chose the PAW files, r²SCAN's shifts differed on average from those of all-electron PySCF, whose whole core relaxes, by 0.29 eV for S (6%; 6 molecules; 0.05 eV in the final-state part alone), 0.05 eV for C (1%; 10 molecules; 0.03 eV in the final-state part alone), 0.04 eV for Hf (2%; 3 molecules; 0.25 eV in the final-state part alone) and 0.03 eV for O (2%; 8 molecules; 0.05 eV in the final-state part alone). In tests on a few insulators and semiconductors, a line moved by 0.03 eV on average and 0.16 at most with the holes twice as far apart, at the same coverage (21 holes, in PBEsol); by 0.03 eV on average and 0.10 at most with a thicker slab (9 holes, in PBEsol); by 0.01 eV on average and 0.08 at most with a finer k-mesh (15 holes, in PBEsol); by 0.03 eV on average and 0.13 at most with a cutoff of 600 eV and exact projectors (9 holes, in r²SCAN). Between our thin slabs of one compound, the distance of the substrate's own lines from each other varies by up to about 0.4 eV (0.7 in SrTiO₃). No shift of a surface species from a free molecule was checked against measurements, and such a one also has the error of the face's vacuum level. The lines are for this coverage, and include the field of the species in the other cells. In three PBEsol tests outside metals, a quarter of the coverage moved a line by 0.14 to 0.37 eV, or 14 to 27% of the species' change to the vacuum level. A line also depends on its structure: bonds 0.02 Å shorter moved one molecule's Hf 4f by 0.22 eV.", "substrate": {"about": "Its own lines are of a hole on one atom near the clean slab's middle, which is only 4 Å under its outermost atoms, moved by their initial-state shifts to the mean of that element's atoms there.", "binding_energy_eV": {"Hf 4f7/2": {"r²SCAN": 21.57, "HSE06": 21.54, "PBEsol": 21.24}, "O 1s": {"r²SCAN": 535.48, "HSE06": 535.48, "PBEsol": 535.65}}, "standard_deviation_of_those_atoms'_levels_in_r²SCAN_eV": {"Hf": 0.1, "O": 0.33}, "electronic_permittivity_in_the_slab's_middle_in_r²SCAN": 4.5, "change_of_the_vacuum_level_from_the_clean_face's_in_r²SCAN_eV": -0.49}, "lines": [{"line": "S 2p3/2", "atom": "S1", "which_is": "S in thiophene, bonded to 2 C, and to Hf of the surface", "atoms_like_it_with_itself": 1, "bond_lengths_ang": {"C": [1.72, 1.73], "surface Hf": [3.07]}, "height_over_the_clean_face's_outermost_heavy_atom_ang": 1.6, "binding_energy_eV": {"r²SCAN": 169.71, "HSE06": 169.76, "PBEsol": 169.69}, "shifts": [{"from": "free thiophene's S bonded to 2 C", "eV": {"r²SCAN": -0.13, "HSE06": -0.11, "PBEsol": -0.2}, "initial-state_part_in_r²SCAN_eV": 1.2, "final-state_part_in_r²SCAN_eV": -1.33}], "in_r²SCAN": {"bader_charge_without_and_with_the_hole_e": [0.15, -0.02], "species'_gain_of_bader_electrons_with_the_hole": 0.16, "correction_for_the_hole's_images_already_included_eV": 2.62}}, {"line": "C 1s", "atom": "C2", "which_is": "C in thiophene, bonded to H, C and S", "atoms_like_it_with_itself": 2, "bond_lengths_ang": {"H": [1.08], "C": [1.37], "S": [1.73]}, "height_over_the_clean_face's_outermost_heavy_atom_ang": 1.5, "binding_energy_eV": {"r²SCAN": 290.37, "HSE06": 290.47, "PBEsol": 290.41}, "shifts": [{"from": "free thiophene's C bonded to H, C and S", "eV": {"r²SCAN": -0.35, "HSE06": -0.31, "PBEsol": -0.41}, "initial-state_part_in_r²SCAN_eV": 0.99, "final-state_part_in_r²SCAN_eV": -1.34}], "in_r²SCAN": {"bader_charge_without_and_with_the_hole_e": [-0.42, -1.29], "species'_gain_of_bader_electrons_with_the_hole": 0.17, "range_of_the_like_atoms'_initial-state_shifts_from_this_one_eV": [0.0, 0.14], "correction_for_the_hole's_images_already_included_eV": 2.6}}, {"line": "C 1s", "atom": "C3", "which_is": "C in thiophene, bonded to H and 2 C", "atoms_like_it_with_itself": 2, "bond_lengths_ang": {"H": [1.08], "C": [1.36, 1.43]}, "height_over_the_clean_face's_outermost_heavy_atom_ang": 2.2, "binding_energy_eV": {"r²SCAN": 290.3, "HSE06": 290.36, "PBEsol": 290.3}, "shifts": [{"from": "free thiophene's C bonded to H and 2 C", "eV": {"r²SCAN": -0.15, "HSE06": -0.13, "PBEsol": -0.21}, "initial-state_part_in_r²SCAN_eV": 1.07, "final-state_part_in_r²SCAN_eV": -1.22}], "in_r²SCAN": {"bader_charge_without_and_with_the_hole_e": [0.07, -1.22], "species'_gain_of_bader_electrons_with_the_hole": 0.14, "range_of_the_like_atoms'_initial-state_shifts_from_this_one_eV": [0.0, 0.21], "correction_for_the_hole's_images_already_included_eV": 2.68}}, {"line": "Hf 4f7/2", "atom": "Hf4", "which_is": "surface Hf bonded to 6 O, and to S of the species", "atoms_like_it_with_itself": 1, "bond_lengths_ang": {"O": [2.05, 2.11, 2.11, 2.12, 2.13, 2.15], "species S": [3.07]}, "height_over_the_clean_face's_outermost_heavy_atom_ang": -1.4, "binding_energy_eV": {"r²SCAN": 21.66, "HSE06": 21.64, "PBEsol": 21.32}, "shifts": [{"from": "the substrate's own line", "eV": {"r²SCAN": 0.09, "HSE06": 0.11, "PBEsol": 0.08}, "initial-state_part_in_r²SCAN_eV": 0.07, "final-state_part_in_r²SCAN_eV": 0.02}], "in_r²SCAN": {"bader_charge_without_and_with_the_hole_e": [2.61, 2.73], "correction_for_the_hole's_images_already_included_eV": 2.23}}], "agreement_of_the_functionals": {"shifts_whose_sign_they_agree_on": 3, "shifts_whose_sign_they_disagree_on": 0, "other_shifts_within_0.1_eV_of_zero_in_one_or_more": 1, "their_mean_span": "0.07 eV, or 41% of the shifts' mean size"}, "clean_face's_top_atoms'_binding_energies_in_r²SCAN_eV": ["Hf bonded to 6 O, 1.4 Å deep: 21.67", "Hf bonded to 7 O, 1.4 Å deep: 21.33"], "structure": {"about": "In Å, with z along the outward normal. The atoms with lines are numbered, and the rest of the species and the slab's nearest atoms follow.", "cell_ang": [[11.87, 0.0, 0.0], [-4.945, 11.033, 0.0], [0.0, 0.0, 22.0]], "atoms": ["S1 0.00 0.00 0.00", "C2 -1.45 0.93 -0.02", "C3 -2.15 -1.18 0.69", "Hf4 0.38 -0.67 -2.97", "C -2.52 0.17 0.38", "C -0.83 -1.42 0.52", "H -2.86 -1.93 1.02", "H -3.52 0.56 0.48", "H -1.40 1.98 -0.30", "H -0.30 -2.36 0.62", "O -1.56 -1.21 -2.57", "O 1.61 0.88 -3.69", "O 0.79 -2.67 -3.49", "O 0.00 -0.77 -5.05", "O 2.29 -1.11 -2.12", "O -0.78 1.14 -2.90", "O -0.65 3.55 -1.57", "O -3.37 2.62 -2.09", "O -1.29 -3.75 -1.55", "O -3.98 -1.03 -2.01", "Hf -2.77 0.54 -2.70", "Hf 1.14 -2.60 -5.58", "Hf 1.30 0.84 -5.82", "Hf 0.45 2.78 -3.03", "Hf -2.15 4.48 -2.47", "Hf 3.46 0.79 -2.46", "O 2.42 -1.02 -5.75", "Hf 2.84 -3.13 -2.72"]}, "run_times": ["the ground state of a slab in VASP, in PBEsol and then r²SCAN and then HSE06, with its answer to a field (117 atoms): 2,708 s on 16 vCPUs (AMD EPYC).", "a core hole of a slab in VASP, in PBEsol and then r²SCAN and then HSE06, 4 runs (117 atoms): 1,392 to 2,069 s each on 16 vCPUs (AMD EPYC, Intel Xeon)."]}